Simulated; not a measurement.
{"formula": "CaLaMg2In2", "space_group": "P-3m1", "property": "Bader charges", "method": {"name": "r²SCAN, with Bader's analysis of the density", "program": "our DFT code", "known_error": "In our tests on over 100 crystals, our DFT code's and VASP's mean charges of an element differed by 0.01 e in the median, and by about 0.3 e at most, in perchlorates, where our DFT code's match a calculation with all the electrons."}, "notes": ["A Bader charge is not an oxidation state: in a salt it's usually smaller, and in an alloy it also counts how the atoms share the space.", "Our own script averages the atoms' charges, and gives any maximum of the density on a bond between two like atoms of a non-metal or metalloid to those atoms.", "Electrons between the atoms, as in an electride, count as an atom's unless the density has a maximum there."], "structure": {"cell": {"a": 5.047, "c": 7.576}, "sites": [["Ca", "1a", 0, 0, 0], ["La", "1b", 0, 0, 0.5], ["Mg", "2d", "1/3", "2/3", 0.2504], ["In", "2d", "1/3", "2/3", 0.7381]], "relaxed_in": "r²SCAN", "starting_structure": "a calculated one from the Alexandria database"}, "values": {"mean_charges_e": {"Ca": 1.33, "La": 1.17, "Mg": 1.18, "In": -2.43}, "mean_basin_volumes_Å3": {"Ca": 16.4, "La": 26.7, "Mg": 11.4, "In": 50.6}}, "ground_state": {"method": "r²SCAN", "program": "our DFT code", "energy_above_hull_meV_per_atom": 8, "magnetic_order": "none"}, "run_times": {"this_property": ["Our DFT code, r²SCAN single point with Bader charges (6 atoms, 700 k-points): 19 s on 4 vCPUs (AMD EPYC)."]}}